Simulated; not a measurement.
{"formula": "C21H28N2O6", "space_group": "P1", "property": "refractive index and optical absorption", "method": {"name": "r²SCAN+rVV10 by independent particles, moved to HSE06's gap, without excitons, local fields, phonons or spin–orbit coupling", "program": "dft", "known_error": "In our tests on three crystals of molecules or rare-gas atoms the refractive index was 6 to 9% too high, partly because their relaxed cells are denser than the measured ones."}, "notes": ["Local fields, which are strong in a molecule or a molecular ion, would lower the index most along its bonds, and can halve the birefringence, though they hardly changed a carbonate's.", "The onsets rest on HSE06's gap, which is too narrow in such crystals, and leave out excitons, which lower a real edge and so take back much of that error, or reverse it. In our two tests, that gap lay 0.3 and 0.4 eV above the measured edge of absorption.", "Coordinates of k are in the reciprocal axes of the conventional cell.", "The remaining notes are on the crystal's structure and ground state.", "In a crystal of molecules, the gap in r²SCAN+rVV10 was typically 35 to 45% narrower than by G₀W₀ in our tests."], "caution": "Some of these results are doubtful; see the notes after them.", "structure": {"cell": {"a": 4.659, "b": 9.206, "c": 12.488, "alpha": 70.47, "beta": 79.58, "gamma": 74.14}, "sites": [["C", "1a", 0, 0, 0], ["C", "1a", 0.013, 0.5875, 0.7993], ["C", "1a", 0.0076, 0.0421, 0.2799], ["C", "1a", 0.1101, 0.8121, 0.8493], ["C", "1a", 0.1246, 0.9867, 0.8028], ["C", "1a", 0.215, 0.0364, 0.8943], ["C", "1a", 0.2854, 0.4094, 0.4813], ["C", "1a", 0.3161, 0.5638, 0.4273], ["C", "1a", 0.4141, 0.4181, 0.1478], ["C", "1a", 0.453, 0.6321, 0.4814], ["C", "1a", 0.5135, 0.3899, 0.6346], ["C", "1a", 0.5601, 0.5439, 0.5874], ["C", "1a", 0.647, 0.4339, 0.054], ["C", "1a", 0.7075, 0.6112, 0.6464], ["C", "1a", 0.7973, 0.7882, 0.1482], ["C", "1a", 0.8126, 0.0145, 0.3932], ["C", "1a", 0.8505, 0.5271, 0.7403], ["C", "1a", 0.8944, 1.0019, 0.1902], ["C", "1a", 0.9284, 0.0623, 0.4798], ["C", "1a", 0.9976, 0.7622, 0.7643], ["C", "1a", 1.0033, 0.8241, 0.0386], ["H", "1a", 0.0236, 0.1659, 0.2469], ["H", "1a", 0.1339, 0.7944, 0.6825], ["H", "1a", 0.1576, -0.004, 0.4965], ["H", "1a", 0.1814, 0.3526, 0.4404], ["H", "1a", 0.2366, 0.9701, 0.2915], ["H", "1a", 0.2333, 0.7557, 0.0556], ["H", "1a", 0.2173, 0.2473, 0.9054], ["H", "1a", 0.2309, 0.6289, 0.3453], ["H", "1a", 0.3349, 0.7393, 0.8699], ["H", "1a", 0.3285, 0.1194, 0.6673], ["H", "1a", 0.4414, 0.9661, 0.9147], ["H", "1a", 0.4816, 0.7522, 0.4415], ["H", "1a", 0.5488, 0.4556, 0.9753], ["H", "1a", 0.5792, 0.3179, 0.7185], ["H", "1a", 0.5651, 0.8515, 0.1324], ["H", "1a", 0.5822, 0.0821, 0.379], ["H", "1a", 0.7451, 0.5327, 0.0454], ["H", "1a", 0.7, 0.7372, 0.6094], ["H", "1a", 0.6636, 0.0696, 0.1721], ["H", "1a", 0.7885, 0.0427, 0.5609], ["H", "1a", 0.826, 0.3264, 0.0674], ["H", "1a", 0.7689, 0.8309, 0.7482], ["H", "1a", 0.7705, 0.069, 0.9814], ["H", "1a", 0.811, 0.6615, 0.1863], ["H", "1a", 0.8064, 0.8892, 0.4262], ["H", "1a", 0.8694, 0.4006, 0.7751], ["H", "1a", 0.9299, 0.188, 0.4478], ["H", "1a", 0.8989, 0.0583, 0.7813], ["O", "1a", 0.0877, 0.0404, 0.0879], ["O", "1a", 0.1634, 0.4941, 0.8765], ["O", "1a", 0.2132, 0.1989, 0.8479], ["O", "1a", 0.3323, 0.0057, 0.7046], ["O", "1a", 0.9077, 0.786, 0.9519], ["O", "1a", 0.8976, 0.8389, 0.2287], ["N", "1a", 0.2234, 0.4066, 0.2214], ["N", "1a", 0.3787, 0.324, 0.584]], "relaxed_in": "r²SCAN+rVV10", "starting_structure": "a measured one from the Crystallography Open Database"}, "values": {"refractive_index_at_long_wavelengths": 1.7, "electronic_permittivity": 2.9, "refractive_index_at_589_nm": 1.75, "refractive_index_at_589_nm_by_polarisation": {"at 50° from a": 1.61, "at 36° from b": 1.71, "at 33° from c": 1.93}, "birefringence_at_long_wavelengths": 0.245, "birefringence_at_589_nm": 0.327, "abbe_number": 15, "onset_of_direct_absorption_at_1_per_μm_eV": 3.51, "onset_above_band_gap_eV": 0.08, "onset_of_direct_absorption_at_10_per_μm_eV": 3.51, "direct_absorption_at_589_nm_per_μm": 0, "efficiency_of_an_ideal_solar_cell_0.5_μm_thick_by_direct_absorption_percent": 1.2}, "ground_state": {"method": "r²SCAN+rVV10", "program": "dft", "energy_above_hull_meV_per_atom": 205, "magnetic_order": "none"}, "notes_on_the_results": {"notes": ["Every transition is moved up by 0.72 eV, which makes the least direct gap 3.51 eV, as in HSE06. The band gap in HSE06 is 3.44 eV, and without phonons nothing is absorbed between the two.", "The transition across r²SCAN+rVV10's least direct gap, at the zone-boundary point k = (0.5, 0.5, 0.5), is allowed: its Kane energy 2|p|²/m is 1.75 eV, as a mean over polarisations.", "Some polarisation reaches 1 per μm at 3.51 eV, but from 4.54 to 4.72 eV none does, and only at 5.30 eV do they all. The first polarisation lies at 32° from a and the last at 53° from c, 88° apart. In between, the strongest absorption falls back to 0.45 per μm, at 4.61 eV.", "Up to 11 eV, the mean ε₂, smoothed by 0.1 eV, has 6 peaks, of which the lowest in energy and the most prominent are 2.1 at 3.6 eV, 1.3 at 5.0 eV, 1.3 at 7.2 eV and 2.4 at 9.0 eV.", "A weaker band lies below the main absorption, and the onset at 1 per μm may be either's.", "The remaining notes are on the crystal's structure and ground state.", "Its volume ends 7% smaller than in the measured structure from which it began. The calculation leaves out thermal and zero-point expansion."]}, "run_times": {"this_property": ["HSE06 single point with band energies (57 atoms, 24 k-points, bands at 6 k-points): 42 s on 32 vCPUs (AMD EPYC).", "r²SCAN+rVV10 single point with independent-particle optics (57 atoms, 36 k-points, 18-point k-mesh for the optics, 205 bands, k·p interpolation between the k-points): 34 s on 16 vCPUs (AMD EPYC).", "r²SCAN+rVV10 single point with independent-particle optics (57 atoms, 36 k-points, 1 k-point for the optics, 77 empty bands): 44 s on 16 vCPUs (AMD EPYC).", "Together these used 43 vCPU-minutes."]}}